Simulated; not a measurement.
{"formula": "MgCd2Te3", "space_group": "Cc", "property": "refractive index and optical absorption", "method": {"name": "r²SCAN+rVV10 by independent particles, moved to HSE06's gap, without excitons, local fields, phonons or spin–orbit coupling", "program": "dft", "known_error": "In our tests on 54 crystals with direct gaps over 1.2 eV, it missed the refractive index measured below the gap by 3% on average, while Abbe numbers were about a quarter too high, and absorption near the edge was often only half the measured."}, "notes": ["The onsets share the error of HSE06's gap. In our tests on 150 semiconductors to which it gave 1 to 4 eV, HSE06 missed the measured gap by 0.3 eV on average, and was up to about 1 eV too narrow in ionic ones.", "The remaining notes are on the crystal's structure and ground state.", "The gap in r²SCAN+rVV10 is typically 20 to 30% too narrow, by our tests.", "With spin–orbit coupling a gap in r²SCAN+rVV10 is usually too narrow, so it needn't be nearer the real one than the gap without."], "caution": "Some of these results are doubtful; see the notes after them.", "values": {"refractive_index_at_long_wavelengths": 2.53, "electronic_permittivity": 6.38, "refractive_index_at_589_nm": 2.84, "birefringence_at_long_wavelengths": 0.003, "birefringence_at_589_nm": 0.008, "abbe_number": null, "onset_of_direct_absorption_at_1_per_μm_eV": 2.18, "onset_above_band_gap_eV": 0.03, "onset_of_direct_absorption_at_10_per_μm_eV": 3.2, "direct_absorption_at_589_nm_per_μm": 0, "efficiency_of_an_ideal_solar_cell_0.5_μm_thick_by_direct_absorption_percent": 18.3}, "structure": {"cell": {"a": 7.946, "b": 13.766, "c": 7.953, "beta": 109.47}, "sites": [["Mg", "4a", 0, 0.0829, 0], ["Cd", "4a", 0.0007, 0.2493, 0.5018], ["Cd", "4a", 0.0013, 0.4166, 0.0012], ["Te", "4a", 0.3715, 0.0836, 0.1244], ["Te", "4a", 0.3776, 0.2522, 0.6251], ["Te", "4a", 0.3784, 0.4189, 0.1291]], "relaxed_in": "r²SCAN+rVV10", "starting_structure": "a calculated one from the Alexandria database"}, "ground_state": {"method": "r²SCAN+rVV10", "program": "dft", "energy_above_hull_meV_per_atom": 2, "magnetic_order": "none"}, "notes_on_the_results": {"notes": ["Every transition is moved up by 0.36 eV, which makes the least direct gap 2.15 eV, as in HSE06. That is also its band gap.", "The transition across r²SCAN+rVV10's least direct gap, at Γ, is allowed: its Kane energy 2|p|²/m is 11.85 eV, as a mean over polarisations. That is summed over the 3 transitions within about 0.03 eV of the lowest.", "The polarisations' onsets lie close together: their spread, from where one reaches 1 per μm to where all do, is 0.01 eV.", "Up to 9 eV, the mean ε₂, smoothed, has peaks of 7.8 at 3.7 eV, 14 at 5.1 eV and 9.2 at 6.4 eV.", "The mean index rises by 0.2114 from 656 to 486 nm, for an Abbe number of 8.7, which doesn't count, since the crystal absorbs at or near those wavelengths.", "Sunlight (AM1.5G) offers 11.6 mA/cm² above the band gap of 2.15 eV, of which a film 500 nm thick on a mirror, with no reflection at its front, absorbs 10.8. With only the radiative loss of a perfect absorber with that gap, a film's efficiency would be 18.3%.", "Spin–orbit coupling, which is left out, narrows the least direct gap by 0.29 eV, and may move the onsets by as much. The absorption at 589 nm could then be much stronger."]}, "run_times": {"this_property": ["HSE06 single point (12 atoms, 3×3×3 k-mesh): 19 s on 16 vCPUs (AMD EPYC).", "r²SCAN+rVV10 single point with independent-particle optics, 2 runs (12 atoms, 36 k-points): 65 s (1 k-point for the optics, 25 empty bands) and 15 min (71 empty bands) on 4 vCPUs (AMD EPYC).", "Together these used 69 vCPU-minutes."]}}